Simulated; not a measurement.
{"formula": "Cs3OBr", "space_group": "P6_3/mmc", "property": "band gap", "method": {"name": "HSE06, without phonons or spin–orbit coupling, but for the values that name the coupling", "program": "dft", "known_error": "In our tests on 150 semiconductors to which it gave 1 to 4 eV, HSE06 missed the measured gap by 0.3 eV on average, and was up to about 1 eV too narrow in ionic ones."}, "values": {"band_gap_eV": 3.01, "gap_type": "direct", "valence_top_at": "Γ", "conduction_bottom_at": "Γ", "least_direct_gap_eV": 3.01, "band_gap_with_spin_orbit_eV": 3.0}, "structure": {"cell": {"a": 7.712, "c": 6.981}, "sites": [["Cs", "6h", 0.8382, 0.6764, 0.25], ["O", "2a", 0, 0, 0], ["Br", "2c", "1/3", "2/3", 0.25]], "relaxed_in": "r²SCAN+rVV10", "starting_structure": "a calculated one from the Materials Project"}, "ground_state": {"method": "r²SCAN+rVV10", "program": "dft", "energy_above_hull_meV_per_atom": 0, "band_gap_eV": 2.21, "magnetic_order": "none"}, "notes_on_the_results": {"notes": ["The valence bands are as high at K, to within 0.01 eV.", "The gap with spin–orbit coupling is HSE06's, less the 0.01 eV that the coupling takes from the gap in r²SCAN on this structure."]}, "run_times": {"this_property": ["HSE06 single point with band energies (10 atoms, 36 k-points, bands at 2 k-points): 14 s on 16 vCPUs (Intel Xeon 6975P-C).", "r²SCAN single point, 2 runs (10 atoms): 8 s (36 k-points) and 25 s (150 k-points) on 4 vCPUs (Intel Xeon).", "r²SCAN single point with band energies, 2 runs (10 atoms, 36 k-points): 8 s (bands at 37 k-points) and 10 s (bands at 8 k-points) on 4 vCPUs.", "r²SCAN+SOC single point with band energies (10 atoms, 36 k-points, with a search for the band edges over many further k-points): 5 s on 16 vCPUs (AMD EPYC).", "Together these used 8.5 vCPU-minutes.", "Of these, the runs added for a study of the band edges with spin–orbit coupling (methods run: r²SCAN, r²SCAN+SOC) used 4.7 vCPU-minutes.", "A calculation may also rest on runs that weren't added for it."]}}